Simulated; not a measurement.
{"formula": "V2O5", "space_group": "P2_1/c", "property": "electric field gradients and quadrupole couplings", "method": {"name": "r²SCAN+rVV10", "program": "dft", "known_error": "In our tests on 74 crystals, 83 quadrupole couplings of various elements lay typically 10% from the measured ones, and within 25% four times in five, though small ones can be far off."}, "notes": ["The gradients are for atoms at rest. Vzz is the tensor's principal value of largest size. A coupling is the size of eQVzz/h, for the isotope's tabulated quadrupole moment Q (Stone, IAEA, INDC(NDS)-0833, 2021). A site's number counts its element's sites in the structure's order.", "The remaining notes are on the crystal's structure and ground state.", "In our tests on thirteen oxides of pentavalent V, the gap in r²SCAN was from 13% narrower than the measured one to 30% wider, and more often wider."], "caution": "Some of these results are doubtful; see the notes after them.", "structure": {"cell": {"a": 5.078, "b": 5.363, "c": 7.907, "beta": 114.57}, "sites": [["V", "4e", 0.2901, 0.0352, 0.219], ["O", "2a", 0, 0, 0], ["O", "4e", 0.1864, 0.5587, 0.8712], ["O", "4e", 0.4305, 0.1573, 0.7801]], "relaxed_in": "r²SCAN+rVV10", "starting_structure": "a calculated one from the Alexandria database"}, "values": {"sites": {"V": {"Vzz_1e21_V_per_m2": 3.67, "asymmetry": 0.95, "Vzz_axis": "at 87° to its shortest bond (to O)", "isotope": "51V", "quadrupole_coupling_size_MHz": 4.61, "highest_NQR_line_MHz": 0.893}, "O1": {"Vzz_1e21_V_per_m2": -5.03, "asymmetry": 0.95, "isotope": "17O", "quadrupole_coupling_size_MHz": 3.11, "highest_NQR_line_MHz": 0.83}, "O2": {"Vzz_1e21_V_per_m2": 0.82, "asymmetry": 0.74, "isotope": "17O", "quadrupole_coupling_size_MHz": 0.509, "highest_NQR_line_MHz": 0.14}, "O3": {"Vzz_1e21_V_per_m2": -4.08, "asymmetry": 0.92, "isotope": "17O", "quadrupole_coupling_size_MHz": 2.52, "highest_NQR_line_MHz": 0.676}}}, "measured": ["Measured on V2O5 (Pmmn): field gradient asymmetry 0.04 (for V, by nuclear magnetic resonance, on a single crystal).", "Measured on V2O5 (Pmmn): quadrupole coupling 0.805 MHz (for V, for ⁵¹V, by nuclear magnetic resonance, on a single crystal)."], "ground_state": {"method": "r²SCAN+rVV10", "program": "dft", "energy_above_hull_meV_per_atom": 63, "magnetic_order": "none"}, "notes_on_the_results": {"notes": ["By Löwdin's projections, V's d orbitals hold 3.23 electrons, and dxy + dx²−y² − (dxz + dyz)/2 − dz² is +0.17, with z along the axis of Vzz. These counts move charge from anions to cations, so they compare only between sites with like neighbours, and to about 0.03 electron. A positive imbalance makes Vzz more positive, but uneven p orbitals, which aren't counted, often outweigh it.", "Where the asymmetry is near 1, Vzz's sign and axis say little.", "The remaining notes are on the crystal's structure and ground state.", "The crystal lies 63 meV per atom above another structure of this formula, one from our own calculations in space group P4/n.", "Another structure of this formula, a measured one (COD 2020756) in space group Pmmn, lies 49 meV per atom below the crystal."]}, "run_times": {"this_property": ["r²SCAN+rVV10 single point with electric field gradients (14 atoms, 200 k-points): 8 s on 16 vCPUs (AMD EPYC).", "r²SCAN+rVV10 single point (14 atoms, 200 k-points): 10 s on 16 vCPUs (AMD EPYC).", "Together these used 4.8 vCPU-minutes."]}}